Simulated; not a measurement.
{"formula": "Sc2WMn5B2", "space_group": "P4/mbm", "property": "a calculation that gave no result", "of": {"calculation": "magnetocrystalline anisotropy", "settings": {"functional": "r2SCAN", "self-consistent": false}}, "method": {"name": "magnetocrystalline anisotropy, for the crystal as relaxed in r²SCAN", "program": "dft"}, "notes": ["The remaining notes are on the crystal's structure and ground state.", "The magnetic orders were compared without spin–orbit coupling, which is strong on W, and can change which is lowest.", "r²SCAN can give a metal moments that are too large, or that the real one lacks, and can choose the wrong order."], "structure": {"cell": {"a": 9.084, "c": 3.114}, "sites": [["Sc", "4g", 0.1755, 0.6755, 0], ["W", "2a", 0, 0, 0], ["Mn", "2c", 0, 0.5, 0.5], ["Mn", "8j", 0.0682, 0.2191, 0.5], ["B", "4g", 0.3822, 0.8822, 0]], "relaxed_in": "r²SCAN", "starting_structure": "a calculated one from the Alexandria database"}, "ground_state": {"method": "r²SCAN", "program": "dft", "energy_above_hull_meV_per_atom": 107, "magnetic_order": "ferrimagnetic"}, "notes_on_the_results": {"notes": ["The anisotropy is not settled, since spin–orbit coupling cants the spins or mixes the levels too strongly for second variation to hold. Second variation gives K = 10.84 MJ/m³, which isn't given as a value. Spin–orbit coupling is added to the collinear state by second variation. In r²SCAN the spin moments within atomic spheres are Sc −0.33, W −0.95, Mn1 2.29, Mn2 2.50, B −0.25 μB. The net spin moment gives μ₀M = 0.90 T. The magnetic atoms are taken to be those of Mn1 and Mn2. The finest k-mesh has 1,296 points, with 144 empty bands and a smearing of 0.1 eV."]}, "run_times": {"this_calculation": ["r²SCAN single point with force-theorem magnetic anisotropy, 2 runs (20 atoms, 162 k-points, spin-polarised): 2.4 min and 4.6 min (1,296-point k-mesh for the non-self-consistent bands) on 16 vCPUs (Intel Xeon).", "pymatgen, Ewald sums of magnetic dipoles: 1 s on 4 vCPUs (AMD EPYC).", "Together these used 1.9 vCPU-hours."]}}